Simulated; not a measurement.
{"series": "Ions by the loss of CO from MoCp(CO)2X, in the gas", "what_changes": "the ligand X", "about": "These values are gathered from the members' own records, and the series may have further members that aren't given here. A pair of members is compared in the methods that have both. The methods disagree on it if two put it in opposite orders, each by more than any stated margin, and it's otherwise too close to tell if one is within that margin. Signs are counted likewise. A percentage is null where the mean size is within the margin. Agreement between methods doesn't show that they're right.", "quantities": [{"quantity": "the threshold at 0 K of dissociative ionisation, in eV", "methods_and_checks": ["A threshold is the least energy that an electron has to bring for the parts at rest, with no barrier or resonance calculated, and a negative one means that the step gives out energy. Single points in PySCF, in a triple-zeta basis with diffuse functions (quadruple zeta for CCSD(T)), on ωB97X-D3(BJ) structures, with a shared spin–orbit shift and, unless the value is vertical, zero-point energy. A member may never have been made. Each ion has the lowest form that any start reached. Other isomers weren't searched for, and may lie lower. The check that follows covers only the members that are marked as within it. On 16 measured thresholds of dissociative ionisation (of halomethanes, three hydrides and three carbonyls), ωB97M-V is off by a mean of 0.25 eV (2.1%), which passes the limit of 3% that was set beforehand, as do its trends."], "members": [{"member": "e⁻ + MoCp(allyl)(CO)2 → MoCp(allyl)(CO)⁺ + CO + 2 e⁻ (X = allyl, allyl)", "note": "ωB97M-V lies 0.38 eV outside the other functionals' range for this value, so the main value is unsure. In smaller compounds of transition metals where it did so, CCSD(T) usually lay towards the others.", "ωB97M-V": 8.11, "PBE0-D3(BJ)": 8.49, "r²SCAN-D4": 8.61, "B2GP-PLYP-D3(BJ)": 8.64}, {"member": "e⁻ + MoCpH(CO)2 → MoCpH(CO)⁺ + CO + 2 e⁻ (X = H)", "note": "ωB97M-V lies 0.36 eV outside the other functionals' range for this value, so the main value is unsure. In smaller compounds of transition metals where it did so, CCSD(T) usually lay towards the others. The triplet of MoCpH(CO)2 lies too close to its singlet to be sure of its spin.", "ωB97M-V": 8.57, "PBE0-D3(BJ)": 8.93, "r²SCAN-D4": 9.09, "B2GP-PLYP-D3(BJ)": 8.98}, {"member": "e⁻ + MoCpCl(CO)2 → MoCpCl(CO)⁺ + CO + 2 e⁻ (X = Cl)", "note": "The triplet of MoCpCl(CO)2 lies too close to its singlet to be sure of its spin. The quartet of MoCpCl(CO)⁺ lies too close to its doublet to be sure of its spin.", "ωB97M-V": 8.27, "PBE0-D3(BJ)": 8.56, "r²SCAN-D4": 8.69, "B2GP-PLYP-D3(BJ)": 8.63}], "agreement": {"all methods": {"on_each_member's_sign": {"agree": 3, "disagree": 0}, "on_each_pair's_order": {"agree": 2, "disagree": 0, "too_close_to_tell": 1}}, "PBE0-D3(BJ) against ωB97M-V": {"on_each_member's_sign": {"agree": 3, "disagree": 0}, "on_each_pair's_order": {"agree": 3, "disagree": 0}, "mean_difference": 0.343, "mean_absolute_difference_as_percent_of_the_mean_size": 4.1, "mean_absolute_difference_in_changes_between_members_as_percent_of_their_mean_size": 19.6}, "r²SCAN-D4 against ωB97M-V": {"on_each_member's_sign": {"agree": 3, "disagree": 0}, "on_each_pair's_order": {"agree": 3, "disagree": 0}, "mean_difference": 0.48, "mean_absolute_difference_as_percent_of_the_mean_size": 5.8, "mean_absolute_difference_in_changes_between_members_as_percent_of_their_mean_size": 21.7}, "B2GP-PLYP-D3(BJ) against ωB97M-V": {"on_each_member's_sign": {"agree": 3, "disagree": 0}, "on_each_pair's_order": {"agree": 2, "disagree": 0, "too_close_to_tell": 1}, "mean_difference": 0.433, "mean_absolute_difference_as_percent_of_the_mean_size": 5.2, "mean_absolute_difference_in_changes_between_members_as_percent_of_their_mean_size": 37.0}}}, {"quantity": "the threshold at 0 K of dissociative attachment, with the electron on what remains, in eV", "methods_and_checks": ["A threshold is the least energy that an electron has to bring for the parts at rest, with no barrier or resonance calculated, and a negative one means that the step gives out energy. Single points in PySCF, in a triple-zeta basis with diffuse functions (quadruple zeta for CCSD(T)), on ωB97X-D3(BJ) structures, with a shared spin–orbit shift and, unless the value is vertical, zero-point energy. A member may never have been made. Each ion has the lowest form that any start reached. Other isomers weren't searched for, and may lie lower. Thresholds of attachment aren't checked against measurements."], "members": [{"member": "e⁻ + MoCp(allyl)(CO)2 → MoCp(allyl)(CO)⁻ + CO (X = allyl, allyl)", "ωB97M-V": 0.65, "PBE0-D3(BJ)": 0.95, "r²SCAN-D4": 0.93, "B2GP-PLYP-D3(BJ)": 0.94}, {"member": "e⁻ + MoCpH(CO)2 → MoCpH(CO)⁻ + CO (X = H)", "note": "The triplet of MoCpH(CO)2 lies too close to its singlet to be sure of its spin. The quartet of MoCpH(CO)⁻ lies too close to its doublet to be sure of its spin. Its own record has more doubts.", "PBE0-D3(BJ)": 0.89, "r²SCAN-D4": 0.94, "B2GP-PLYP-D3(BJ)": 0.8}, {"member": "e⁻ + MoCpCl(CO)2 → MoCpCl(CO)⁻ + CO (X = Cl)", "note": "The triplet of MoCpCl(CO)2 lies too close to its singlet to be sure of its spin. "}]}]}